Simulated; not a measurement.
{"formula": "YWN3", "space_group": "P2_1/m", "property": "point defect", "of": {"defect": "O on N's site", "site": ["N", "2e", 0.0728, 0.25, 0.6539]}, "method": {"name": "r²SCAN supercell at one k-point, searched from several starting structures in PBEsol, corrected for its size, and set against HSE06's band edges", "program": "VASP 6.6.1, with our DFT code for the band edges and the permittivity, and pydefect 0.10.1 for the correction"}, "notes": ["The remaining notes are on the crystal's structure and ground state.", "The gap in r²SCAN is typically 20 to 30% too narrow, by our tests."], "caution": "Some of these results are doubtful; see the notes after them.", "structure": {"cell": {"a": 5.714, "b": 3.633, "c": 7.924, "beta": 108.28}, "sites": [["Y", "2e", 0.2015, 0.25, 0.3998], ["W", "2e", 0.3847, 0.25, 0.8197], ["N", "2e", 0.0728, 0.25, 0.6539], ["N", "2e", 0.5612, 0.25, 0.6637], ["N", "2e", 0.6324, 0.25, 0.0904]], "relaxed_in": "r²SCAN", "starting_structure": "a calculated one from the Materials Project"}, "values": {"host_band_gap_eV": 2.39, "stable_charges": [1, 0], "further_charges_may_be_stable": true, "transition_levels": [{"charges": "+1/0", "above_valence_band_eV": 2.17, "below_conduction_band_eV": 0.22, "kind": "electron localised at the defect"}], "formation_energy_with_fermi_level_at_valence_band_top_eV": {"+1": -1.24, "0": 0.93, "-1": 4.04}, "formation_energy_with_fermi_level_in_mid_gap_eV": -0.04, "growth_for_these_energies": {"chemical_potentials_from_elements_at_0_K_eV": {"O": -4.51, "N": -1.01}, "in_equilibrium_with": ["elemental W", "solid YN from the Materials Project", "solid Y₂O₃ from the Materials Project"]}, "unpaired_electrons": {"+1": 0, "0": 1}, "capture_of_a_carrier": {"charge_before": 0, "captures": "hole", "zero_phonon_line_eV": 2.17, "relaxation_energy_eV": 0.44, "mean_phonon_energy_meV": 82, "huang_rhys_factor": 5.3, "classical_barrier_to_nonradiative_capture_eV": 1.71, "emission_peak_if_radiative_eV": 1.73, "emission_width_at_300_K_eV": 0.47}}, "ground_state": {"method": "r²SCAN", "program": "our DFT code", "energy_above_hull_meV_per_atom": 36, "magnetic_order": "none"}, "notes_on_the_results": {"notes": ["Charges from +1 to −1 were calculated, in a supercell of 80 atoms whose images lie 10.9 Å apart. There, at one mean-value k-point, away from Γ, VASP relaxed eleven defect structures with PBEsol, and then, with r²SCAN, the best at each charge that the defect held. A relaxation stops, often at its first step in the second functional, once it is predicted to gain under 4 meV more in the first or 8 meV in the second, and that gain is counted. One that runs out of steps may have up to 50 meV left. The size correction (after Kumagai and Oba) uses a static permittivity of 13 to 24 by axis. Of three sites it is on the one that is lowest at a charge of +1, by 0.18 and 0.55 eV in PBEsol. Its other charges were started only there, and on another site its levels may differ.", "Aligned by the mean electrostatic potential, HSE06's valence-band top lies 0.42 eV below r²SCAN's, and its conduction-band bottom 0.27 eV above r²SCAN's, whose gap is 1.70 eV with the supercell's settings. These values leave out spin–orbit coupling, which hardly changes the ground state's gap. Unless it is said below, a deep level stays put while those edges move, so its depth changes by that edge's shift.", "At the level (+1/0) the electron is localised on a single W (one with 4 N and 1 O neighbours). Its energy is taken from the orbital that it fills, in the distorted cell with that orbital empty, since r²SCAN would spread it out, and moves with the conduction-band bottom from r²SCAN to HSE06. It isn't known whether the defect can turn negative, since no starting structure put a second electron into the first one's distortion.", "At a charge of +1, it has 1 W at 1.99 Å and 3 Y at 2.31 to 2.36 Å, where N had 1 W at 1.85 Å and 3 Y at 2.35 Å. At a charge of 0 the defect has the localised electron. 55% of its orbital is on one W. The W's 4 bonds to N, of 1.81 to 2.04 Å, change by between −0.01 and +0.05 Å, and its bond to O, of 1.99 Å, lengthens by 0.04 Å.", "By these energies the crystal can't form from N₂ at 1000 K and 1 bar (−1.03 eV for N), so the growth that needs the least of that gas is taken, whether or not it is the best.", "At a charge of 0 the defect can capture a hole from the valence-band top, which frees 2.17 eV. The atoms then move, by 1.6 amu^½ Å in mass-weighted distance, and give 0.44 eV to phonons, so the emission peaks at 1.73 eV. Of that relaxation, 0.17 eV is the correction for the cell's size, mostly for the ions' polarisation beyond it. The motion and its forces are only those within the cell. By the forces that set off that motion, the phonons' mean energy is 82 meV, and so the Huang–Rhys factor is 5.3. That makes the band 0.45 eV wide at half its height in the cold, and 0.47 eV at 300 K. The two states' parabolas cross 1.7 eV up, which is the classical barrier to capture without light. Any error in HSE06's gap passes into these energies. Stiff modes rule the phonons' mean energy, so the Huang–Rhys factor is a lower bound. In our tests in GaN, this method's emission peaks were 0.15 to 0.9 eV too low.", "At a charge of −1 the extra electrons spread widely from each of the search's usual starting structures that settled in PBEsol, whose conduction band lies too low. So three distorted starting structures were relaxed again at a k-point where that band lies 0.18 eV higher. None gave a settled structure with those electrons localised in the gap. A DX centre isn't ruled out.", "With the Fermi level less than 1.24 eV above the valence-band top its energy is below zero, so it would form until it had pushed the Fermi level back.", "At a charge of −1, where it isn't stable, the last carriers may be the band's own, which only so small a cell holds near the defect. Only the nearest neighbours are listed, so longer bonds may be left out.", "The remaining notes are on the crystal's structure and ground state.", "The crystal lies 36 meV per atom above another structure of this formula, one from our own calculations in space group Pnma."], "on_the_method": {"known_error": "Twenty donors' levels were 0.15 eV from measured ones on average, but the seven deeper than 0.1 eV were 0.4 off and the worst 1.4; formation energies were 0.5 eV off for Schottky and Frenkel pairs, nearly all in halides, and a like calculation of neutral oxygen vacancies was 0.8 eV off."}}, "run_times": {"this_property": ["Our DFT code, r²SCAN single point (10 atoms, 60 k-points): 7 s on 4 vCPUs (AMD EPYC).", "Our DFT code, HSE06 single point with band energies (10 atoms, 60 k-points, bands at 1 k-point): 62 s on 16 vCPUs (AMD EPYC).", "Our DFT code, r²SCAN single point with band energies (10 atoms, 120 k-points, bands at 4 k-points): 9 s on 4 vCPUs (AMD EPYC).", "Our DFT code, r²SCAN DFPT Γ-point phonons, permittivity and Born charges with their ground state (10 atoms, 96 k-points, further k-points of its own for the field's response): 36 s on 16 vCPUs (AMD EPYC).", "pydefect, finite-size charge corrections, 16 runs: 3 to 6 s each on 4 vCPUs, summing to 55 s.", "Its runs, timed or not, include those on the perfect crystal, and any on an element, but not those behind its hull of competing phases."]}}